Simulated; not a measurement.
{"formula": "CaAu4Sn5", "space_group": "Immm", "property": "Bader charges", "method": {"name": "r²SCAN, with Bader's analysis of the density", "program": "our DFT code", "known_error": "In our tests on over 100 crystals, our DFT code's and VASP's mean charges of an element differed by 0.01 e in the median, and by about 0.3 e at most, in perchlorates, where our DFT code's match a calculation with all the electrons."}, "notes": ["Sites are numbered by element in the order of the structure's list, and are given only where an element's atoms differ by 0.05 e or more.", "A Bader charge is not an oxidation state: in a salt it's usually smaller, and in an alloy it also counts how the atoms share the space.", "Our own script averages the atoms' charges, and gives any maximum of the density on a bond between two like atoms of a non-metal or metalloid to those atoms.", "Electrons between the atoms, as in an electride, count as an atom's unless the density has a maximum there.", "The values leave out spin–orbit coupling."], "structure": {"cell": {"a": 4.401, "b": 7.705, "c": 15.262}, "sites": [["Ca", "2a", 0, 0, 0], ["Au", "4h", 0, 0.21, 0.5], ["Au", "4i", 0, 0, 0.2159], ["Sn", "2d", 0.5, 0, 0.5], ["Sn", "8l", 0, 0.2909, 0.3283]], "relaxed_in": "r²SCAN", "starting_structure": "a calculated one from the Alexandria database"}, "values": {"mean_charges_e": {"Ca": 1.48, "Au": -1.07, "Sn": 0.56}, "charges_of_unlike_sites_e": {"Sn1": 0.63, "Sn2": 0.55}, "mean_basin_volumes_Å3": {"Ca": 14.7, "Au": 29.4, "Sn": 25.3}}, "ground_state": {"method": "r²SCAN", "program": "our DFT code", "energy_above_hull_meV_per_atom": 61, "magnetic_order": "none"}, "notes_on_the_results": {"notes": ["The remaining notes are on the crystal's structure and ground state.", "The crystal's relaxation began in space group C2/m with 10 atoms in the primitive cell, and ended within 0.03 Å of the higher symmetry of space group Immm."]}, "run_times": {"this_property": ["Our DFT code, r²SCAN single point with Bader charges (10 atoms, 384 k-points): 21 s on 16 vCPUs (AMD EPYC)."]}}